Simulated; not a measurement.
{"formula": "La2MgNi2", "space_group": "P4/mbm", "property": "shifts of the vibrations at Γ with pressure", "method": {"name": "harmonic modes at Γ, from force constants by perturbation theory in r²SCAN, in cells with 2% less and more volume, with the shape and atoms relaxed", "program": "The DFT code, with our own scripts for the modes and their slopes", "known_error": "In our only test on a metal, Sb, the slope was nearly twice the measured one, while in 14 insulators without moments, half of 62 measured slopes, all under 10 cm⁻¹ per GPa, were met within 0.4."}, "notes": ["A Grüneisen parameter is −d ln ν/d ln V, and a slope is that times the frequency over the bulk modulus, both at zero pressure and 0 K.", "In our tests, two codes' Grüneisen parameters differed by up to 0.15 for lines above 170 cm⁻¹, and mostly by up to 0.4 for those from 90 to 150, and none under 90 was compared. For a line near 90 cm⁻¹ that pressure softens fast, they were −5.9 and −4.4.", "In our tests on 20 non-magnetic metals in r²SCAN, 1.5 times the k-points along each axis changed the highest line's Grüneisen parameter by 3% or less in 18, and by 10 and 14% in the other two.", "The k-points can move a metal's low modes far: in our tests a denser mesh raised one by half in one metal, and made a large imaginary one real in another."], "caution": "Some of these results are doubtful; see the notes after them.", "structure": {"cell": {"a": 7.632, "c": 3.89}, "sites": [["La", "4g", 0.1732, 0.6732, 0], ["Mg", "2b", 0, 0, 0.5], ["Ni", "4h", 0.3809, 0.8809, 0.5]], "relaxed_in": "r²SCAN", "starting_structure": "a calculated one from the Materials Project"}, "values": {"highest_mode_slope_cm-1_per_GPa": 3.5, "highest_mode_gruneisen_parameter": 0.93, "least_gruneisen_parameter_of_modes_from_50_cm-1": 0.7, "modes": [{"frequency_cm-1": 59, "symmetry": "A1g", "allowed_in": "Raman", "gruneisen_parameter": 1.0, "slope_cm-1_per_GPa": 1.0, "kinetic_energy_and_motion": "La 80%, Ni 20%"}, {"frequency_cm-1": 62, "symmetry": "B1u", "allowed_in": "neither Raman nor infrared", "gruneisen_parameter": 2.2, "slope_cm-1_per_GPa": 2.4, "kinetic_energy_and_motion": "La 76%, Ni 24%"}, {"frequency_cm-1": 63, "symmetry": "B1g", "allowed_in": "Raman", "gruneisen_parameter": 3.3, "slope_cm-1_per_GPa": 3.7, "kinetic_energy_and_motion": "Ni 99%"}, {"frequency_cm-1": 68, "symmetry": "Eu", "allowed_in": "infrared", "gruneisen_parameter": 2.5, "slope_cm-1_per_GPa": 3.0, "kinetic_energy_and_motion": "La 59%, Ni 27%"}, {"frequency_cm-1": 73, "symmetry": "Eg", "allowed_in": "Raman", "gruneisen_parameter": 1.1, "slope_cm-1_per_GPa": 1.4, "kinetic_energy_and_motion": "La 88%"}, {"frequency_cm-1": 76, "symmetry": "B1g", "allowed_in": "Raman", "gruneisen_parameter": 1.2, "slope_cm-1_per_GPa": 1.6, "kinetic_energy_and_motion": "La 99%"}, {"frequency_cm-1": 82, "symmetry": "A2g", "allowed_in": "neither Raman nor infrared", "gruneisen_parameter": 0.7, "slope_cm-1_per_GPa": 1.1, "kinetic_energy_and_motion": "La 63%, Ni 37%"}, {"frequency_cm-1": 87, "symmetry": "Eu", "allowed_in": "infrared", "gruneisen_parameter": 2.8, "slope_cm-1_per_GPa": 4.4, "kinetic_energy_and_motion": "Ni 76%, La 22%"}, {"frequency_cm-1": 91, "symmetry": "B1u", "allowed_in": "neither Raman nor infrared", "gruneisen_parameter": 1.5, "slope_cm-1_per_GPa": 2.5, "kinetic_energy_and_motion": "Ni 76%, La 24%"}, {"frequency_cm-1": 92, "symmetry": "A2g", "allowed_in": "neither Raman nor infrared", "gruneisen_parameter": 2.9, "slope_cm-1_per_GPa": 4.8, "kinetic_energy_and_motion": "Ni 63%, La 37%"}, {"frequency_cm-1": 101, "symmetry": "Eg", "allowed_in": "Raman", "gruneisen_parameter": 1.6, "slope_cm-1_per_GPa": 3.0, "kinetic_energy_and_motion": "Ni 88%"}, {"frequency_cm-1": 103, "symmetry": "Eu", "allowed_in": "infrared", "gruneisen_parameter": 1.9, "slope_cm-1_per_GPa": 3.5, "kinetic_energy_and_motion": "Ni 67%, La 30%"}, {"frequency_cm-1": 104, "symmetry": "B2g", "allowed_in": "Raman", "gruneisen_parameter": 2.6, "slope_cm-1_per_GPa": 4.9, "kinetic_energy_and_motion": "Ni 66%, La 34%"}, {"frequency_cm-1": 106, "symmetry": "A2u", "allowed_in": "infrared", "gruneisen_parameter": 2.5, "slope_cm-1_per_GPa": 4.7, "kinetic_energy_and_motion": "Ni 71%, La 29%"}, {"frequency_cm-1": 133, "symmetry": "A1g", "allowed_in": "Raman", "gruneisen_parameter": 1.5, "slope_cm-1_per_GPa": 3.5, "kinetic_energy_and_motion": "Ni 80%, La 20%"}, {"frequency_cm-1": 139, "symmetry": "B2g", "allowed_in": "Raman", "gruneisen_parameter": 0.7, "slope_cm-1_per_GPa": 1.8, "kinetic_energy_and_motion": "La 66%, Ni 34%"}, {"frequency_cm-1": 191, "symmetry": "Eu", "allowed_in": "infrared", "gruneisen_parameter": 1.55, "slope_cm-1_per_GPa": 5.3, "kinetic_energy_and_motion": "Mg 96%"}, {"frequency_cm-1": 206, "symmetry": "A1u", "allowed_in": "neither Raman nor infrared", "gruneisen_parameter": 0.91, "slope_cm-1_per_GPa": 3.3, "kinetic_energy_and_motion": "Mg 100%"}, {"frequency_cm-1": 209, "symmetry": "Eu", "allowed_in": "infrared", "gruneisen_parameter": 1.55, "slope_cm-1_per_GPa": 5.8, "kinetic_energy_and_motion": "Mg 80%, La 19%"}, {"frequency_cm-1": 213, "symmetry": "A2u", "allowed_in": "infrared", "gruneisen_parameter": 0.93, "slope_cm-1_per_GPa": 3.5, "kinetic_energy_and_motion": "Mg 94%"}], "bulk_modulus_GPa": 56, "percent_change_of_axes_for_1_percent_of_volume": {"a": 0.36, "c": 0.27}}, "ground_state": {"method": "r²SCAN", "program": "dft", "energy_above_hull_meV_per_atom": 0, "magnetic_order": "none"}, "notes_on_the_results": {"notes": ["If it's really a metal, free electrons largely hide the infrared lines.", "A separate calculation of its harmonic spectrum, by frozen waves, found no imaginary mode at its own wavevectors.", "The remaining notes are on the crystal's structure and ground state.", "Learned potentials relaxed some other structures of this formula and put them higher, and DFT didn't calculate them, so one may still be lower."]}, "run_times": {"this_property": ["r²SCAN relaxation in a fixed cell, 5 runs (10 atoms, 400 k-points): from 17 s (3 steps) to 20 s (1 step) on 16 vCPUs (AMD EPYC), summing to 93 s.", "r²SCAN DFPT Γ-point phonons with their ground state, 3 runs (10 atoms, 400 k-points): 12 to 14 min each on 16 vCPUs (AMD EPYC), summing to 40 min.", "Together these used 11 vCPU-hours."]}}